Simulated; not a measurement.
{"formula": "C14H12Cl2N2", "space_group": "P2_1/c", "property": "band gap", "method": {"name": "HSE06, without phonons or spin–orbit coupling, but for the values that name the coupling", "program": "dft", "known_error": ""}, "notes": ["HSE06's band edges were sought on its k-mesh, at points where the ground state's bands lie at or near their edges, and where its own levels pointed to a narrower gap. So a place that symmetry doesn't fix is usually taken from those bands, and is only rough.", "Coordinates of k are in the reciprocal axes of the conventional cell."], "structure": {"cell": {"a": 7.661, "b": 5.641, "c": 15.488, "beta": 116.29}, "sites": [["C", "4e", 0.115, 0.0836, 0.1765], ["C", "4e", 0.1388, 0.1805, 0.099], ["C", "4e", 0.1874, 0.197, 0.2645], ["C", "4e", 0.2452, 0.1081, 0.615], ["C", "4e", 0.2865, 0.0869, 0.7788], ["C", "4e", 0.3154, -0.0079, 0.7029], ["C", "4e", 0.3664, 0.5366, 0.3739], ["H", "4e", 0.0392, 0.5838, 0.6651], ["H", "4e", 0.1676, 0.1183, 0.3236], ["H", "4e", 0.351, 0.7286, 0.3646], ["H", "4e", 0.2948, 0.0225, 0.9173], ["H", "4e", 0.394, 0.6732, 0.2124], ["H", "4e", 0.5221, 0.4998, 0.4148], ["N", "4e", 0.065, 0.0769, 0.0077], ["Cl", "4e", 0.2896, 0.5155, 0.0243]], "relaxed_in": "r²SCAN+rVV10", "starting_structure": "a measured one from the Crystallography Open Database"}, "values": {"band_gap_eV": 2.93, "gap_type": "indirect", "valence_top_at": "near k = (0.5, 0.43, 0)", "conduction_bottom_at": "near k = (0.03, 0.42, −0.03)", "least_direct_gap_eV": 2.97, "least_direct_gap_at": "zone-boundary point k = (0.5, 0.5, −0.5)", "band_gap_with_spin_orbit_eV": 2.93}, "ground_state": {"method": "r²SCAN+rVV10", "program": "dft", "energy_above_hull_meV_per_atom": 314, "band_gap_eV": 2.1, "magnetic_order": "none"}, "notes_on_the_results": {"notes": ["Spin–orbit coupling doesn't change the gap in r²SCAN on this structure, and so is taken not to change HSE06's.", "The remaining notes are on the crystal's structure and ground state.", "Its volume ends 8% smaller than in the measured structure from which it began. The calculation leaves out thermal and zero-point expansion."]}, "run_times": {"this_property": ["HSE06 single point with band energies (60 atoms, 18 k-points, bands at 9 k-points): 34 s on 32 vCPUs (Intel Xeon).", "r²SCAN single point, 2 runs (60 atoms): 12 s (18 k-points) and 25 s (80 k-points) on 16 vCPUs (Intel Xeon).", "r²SCAN single point with band energies, 3 runs (60 atoms, 18 k-points): from 17 s (bands at 50 k-points) to 21 s (bands at 46 k-points) on 16 vCPUs (Intel Xeon), summing to 58 s.", "r²SCAN+SOC single point with band energies (60 atoms, 18 k-points, with a search for the band edges over many further k-points): 22 s on 16 vCPUs (Intel Xeon).", "Together these used 49 vCPU-minutes.", "Of these, the runs added for a study of the band edges with spin–orbit coupling (methods run: r²SCAN, r²SCAN+SOC) used 31 vCPU-minutes.", "A calculation may also rest on runs that weren't added for it."]}}